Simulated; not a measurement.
{"formula": "Sr2SiSe4", "space_group": "Ama2", "property": "relaxed structure and formation energy", "method": {"name": "r²SCAN+rVV10", "program": "dft", "known_error": "On compounds with a large volume per atom in our tests, it missed measured formation enthalpies by 0.06 eV per atom and volumes by 1.7% on average. Its competing phases and elements may have used any of our builds. Put on one zero, their energies agreed within 0.13 meV per atom in nine of ten, but about one magnetic run in fifty ended in another state."}, "notes": ["A learned potential took the relaxation's first steps, and DFT finished it. No distortion of lower symmetry was looked for, except any that an order of spins or orbitals brings, so the crystal may be unstable against one.", "The hull is built from a list of measured and predicted phases of these elements, in the same method. Most of those were relaxed by a learned potential and then loosely by DFT, which in a few left the potential's cell as it was.", "A label such as Sr1 counts that element's sites, in the structure's order.", "The formation energy is relative to fcc Sr (ferromagnetic in r²SCAN+rVV10, unlike the real metal; the moments lower that metal by about 8 meV per Sr atom), diamond Si and trigonal Se.", "The gap in r²SCAN+rVV10 is typically 20 to 30% too narrow, by our tests."], "structure": {"cell": {"a": 10.167, "b": 10.503, "c": 7.4}, "sites": [["Sr", "4a", 0, 0, 0], ["Sr", "4b", 0.25, 0.1908, 0.4417], ["Si", "4b", 0.25, 0.2733, 0.9589], ["Se", "4b", 0.25, 0.0815, 0.8123], ["Se", "4b", 0.25, 0.4267, 0.7387], ["Se", "8c", 0.0653, 0.2844, 0.1328]], "relaxed_in": "r²SCAN+rVV10", "before_relaxation": {"source": "a calculated one, made by putting other elements into a structure from the Materials Project or the Crystallography Open Database and relaxing it with the learned potential PET-OMat", "space_group": "Ama2", "cell": {"a": 10.385, "b": 10.667, "c": 7.463}, "sites": [["Sr", "4a", 0, 0, 0], ["Sr", "4b", 0.25, 0.1864, 0.4391], ["Si", "4b", 0.25, 0.2721, 0.9582], ["Se", "4b", 0.25, 0.0807, 0.8137], ["Se", "4b", 0.25, 0.4226, 0.7337], ["Se", "8c", 0.0678, 0.2818, 0.1331]]}}, "values": {"formation_energy_eV_per_atom": -1.608, "energy_above_hull_meV_per_atom": 10, "cohesive_energy_eV_per_atom": 4.4, "band_gap_eV": 2.91, "gap_is_direct": true, "least_direct_gap_eV": 2.91, "density_g_per_cm3": 4.36, "volume_Å3_per_atom": 28.22, "magnetic_order": "none", "dimensions_of_bonding": 3, "is_polar": true, "nearest_neighbours_Å": {"Si–Se": 2.28, "Sr–Se": 2.97}, "neighbours": {"Sr1": "8 Se at 3.02 to 3.60 Å [SrSe₈ triangular dodecahedron]", "Sr2": "7 Se at 2.97 to 3.51 Å [1 more Se at 4.21 Å]", "Si": "4 Se (2 at 2.28 and 2 at 2.29 Å) [SiSe₄ tetrahedron]", "Se1": "1 Si at 2.29 Å and 3 Sr (1 at 2.97 and 2 at 3.02 Å)", "Se2": "1 Si at 2.29 Å and 4 Sr (1 at 3.16, 2 at 3.19 and 1 at 3.31 Å)", "Se3": "1 Si at 2.28 Å and 4 Sr at 3.12 to 3.60 Å"}, "shortest_distances_of_other_pairs_Å": {"Sr–Si": 3.68}, "lowest_mixture_of_other_formulas": [{"formula": "SrSe", "space_group": "Fm-3m", "share_of_atoms": 0.571, "formation_energy_eV_per_atom": -2.388, "structure_is_from": "the Materials Project"}, {"formula": "SiSe2", "space_group": "P2_1/c", "share_of_atoms": 0.429, "formation_energy_eV_per_atom": -0.504, "structure_is_by_analogy": true}], "energy_above_that_mixture_meV_per_atom": -28}, "notes_on_the_results": {"notes": ["Through its 8 Se, Sr1 shares faces with 2 Sr, edges with 6 Sr and 2 Si, and corners with 4 Sr and 4 Si. Through its 7 Se, Sr2 shares faces with 2 Sr, edges with 4 Sr and 2 Si, and corners with 6 Sr and 3 Si. Through its 4 Se, Si shares edges with 4 Sr, and corners with 7 Sr.", "The crystal lies 10 meV per atom above another structure of this formula, one from our own calculations in space group P2_1. That structure has a formation energy of −1.618 eV per atom and 27.7 Å³ per atom, and is listed with 14 atoms in its primitive cell. On its own mesh of k-points, that structure's gap is 2.9 eV in r²SCAN+rVV10.", "The SiSe₂ in the mixture lies 15 meV per atom below a measured form, which is in space group Ibam (COD 2107125).", "The relaxed crystal is itself among the listed phases, one built by analogy with a form of Sr₂GeSe₄.", "No moments survive from a start with parallel spins.", "The band gap is direct, at the zone-boundary point k = (0, 1, 0). Here k is in the reciprocal axes of the conventional cell."]}, "run_times": {"relaxation_and_ground_state": ["The learned potential PET-MAD, first guess at the structure, which DFT may not use (14 atoms): 14 s on 4 vCPUs (Intel Xeon).", "r²SCAN+rVV10 single point, 2 runs (14 atoms): 25 s (32 k-points, spin-polarised) and 32 s (96 k-points) on 4 vCPUs (AMD EPYC).", "r²SCAN+rVV10 relaxation (14 atoms, 32 k-points, 5 steps): 10 s on 16 vCPUs (AMD EPYC).", "r²SCAN+rVV10 single point with band energies (14 atoms, 32 k-points, bands at 54 k-points): 18 s on 16 vCPUs (AMD EPYC).", "r²SCAN+rVV10 single point with band energies (14 atoms, 32 k-points, bands at 4 k-points): 17 s on 4 vCPUs (AMD EPYC).", "Together these used 13 vCPU-minutes."]}}